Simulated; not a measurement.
{"formula": "YCoP", "space_group": "I4_1md", "property": "magnetic ordering temperature, exchange couplings and magnons", "method": {"name": "r²SCAN linear response, with a classical Monte Carlo", "program": "The DFT code and UppASD 6.0.2"}, "notes": ["The spins are turned slightly, with all the electrons free to relax, and the energy is mapped on E = −Σ J e·e over pairs of unit vectors, so a positive J favours parallel spins.", "The model leaves out anisotropy, which can hold a collinear order against a small gain.", "The Curie–Weiss temperature is much rougher than an ordering temperature, and can have the wrong sign where couplings compete.", "A coupling's neighbours are the number of such pairs that an atom of its first site has, on average.", "The remaining notes are on the crystal's structure and ground state.", "r²SCAN puts the magnetic metals Cr, Fe and Co too low in energy beside many of their compounds, so one that has been made can seem unstable, most of all where that element is among its competing phases.", "r²SCAN can give a metal moments that are too large, or that the real one lacks, and can choose the wrong order."], "caution": "Some of these results are doubtful; see the notes after them.", "values": {"curie_temperature_K": null, "mean_field_temperature_K": null, "curie_weiss_temperature_K": 69, "model_keeps_the_order": false, "magnon_bandwidth_meV": null, "mean_spins_with_what_they_induce_μB": {"Co": 0.66}, "chief_couplings": [{"pair": "Co–Co", "distance_Å": 3.84, "neighbours": 4, "J_meV": 8.6}, {"pair": "Co–Co", "distance_Å": 3.9, "neighbours": 2, "J_meV": 2.3}, {"pair": "Co–Co", "distance_Å": 3.9, "neighbours": 2, "J_meV": 0.5}, {"pair": "Co–Co", "distance_Å": 5.47, "neighbours": 8, "J_meV": -2.0}, {"pair": "Co–Co", "distance_Å": 5.51, "neighbours": 4, "J_meV": 0.8}, {"pair": "Co–Co", "distance_Å": 6.72, "neighbours": 4, "J_meV": -1.1}, {"pair": "Co–Co", "distance_Å": 7.8, "neighbours": 4, "J_meV": -1.5}, {"pair": "Co–Co", "distance_Å": 8.72, "neighbours": 4, "J_meV": 1.2}, {"pair": "Co–Co", "distance_Å": 8.72, "neighbours": 4, "J_meV": -0.9}]}, "structure": {"cell": {"a": 3.898, "c": 13.225}, "sites": [["Y", "4a", 0, 0, 0], ["Co", "4a", 0, 0, 0.4124], ["P", "4a", 0, 0, 0.5811]], "relaxed_in": "r²SCAN", "starting_structure": "a calculated one from the Alexandria database"}, "ground_state": {"method": "r²SCAN", "program": "dft", "energy_above_hull_meV_per_atom": 163, "magnetic_order": "ferromagnetic", "kind_of_order_is_decided_in_this_method": false}, "notes_on_the_results": {"notes": ["In this calculation it is a metal.", "All of one atom's couplings add up to: Co +17.7 meV. The model fades them out between 12 and 24 Å, and each sum is of the faded ones, though the chief couplings are given whole.", "Cooled in UppASD, the model ends in a spiral with a period of about 18 Å, 8.5 meV per spin below this order. That gain is 49.0% of the cooled state's energy. In that state the Co–Co pairs at 5.47 Å that are parallel in this order have a mean cosine of +0.48, and the Co–Co pairs at 8.72 Å that are parallel in this order have a mean cosine of −0.30.", "In a classical Monte Carlo (UppASD) the cooled state orders at 79 K, against 138 K in mean field. Since that state isn't the collinear order that was calculated, neither of its temperatures is given as a value. Couplings from small turns may not hold so far from the calculated order, so they suggest only that turning some spins would lower it. Moments this small change their size as they turn, which the model leaves out, so the temperatures may be wrong by a factor of two or more.", "The response is on a k-mesh of 1,125 points, with a smearing of 0.1 eV.", "A metal's distant couplings converge slowly. In our test on 142 metals of up to 16 atoms, by the force theorem, a k-mesh 1.5 times as fine, with the couplings faded out by 36 Å, changed the mean-field temperature by a median 1%. It changed those stiffnesses and magnon speeds that we would give as values by a median 3%, and one in ten by over 14%, and it reversed the order's stability against small turns in 9 of the metals.", "The remaining notes are on the crystal's structure and ground state.", "The magnetic order is undecided, since the lowest states are too close to rank with confidence."]}, "run_times": {"this_property": ["r²SCAN single point (6 atoms, 147 k-points, spin-polarised, light settings): 10 s on 4 vCPUs (AMD EPYC).", "r²SCAN single point with exchange couplings (6 atoms, 1,125 k-points, spin-polarised): 12 min on 8 vCPUs (Intel Xeon).", "UppASD, classical Heisenberg Monte Carlo temperature scan with the model's ground state (2 spins and 1,162 couplings per cell, supercells of some thousands of spins): 5.0 min on 4 vCPUs (AMD EPYC).", "Together these used 1.9 vCPU-hours."]}}